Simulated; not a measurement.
{"series": "Core levels after a step on β-Si₃N₄(0001) with 6.0 NH₂ and 6.0 NH per nm²: first Hf(NMe₂)₄ binds at N–H and loses NMe₂ as HNMe₂; and in this step HY replaces the grafted group's NMe₂ with Y, releasing HNMe₂", "what_changes": "the molecule HY", "about": "These values are gathered from the members' own records, and the series may have further members that aren't given here. A pair of members is compared in the methods that have both. The methods disagree on it if two put it in opposite orders, each by more than any stated margin, and it's otherwise too close to tell if one is within that margin. Signs are counted likewise. A percentage is null where the mean size is within the margin. Agreement between methods doesn't show that they're right.", "quantities": [{"quantity": "Hf 4f7/2 binding energy from the clean face's vacuum level, in eV", "methods_and_checks": ["Plane-wave PAW DFT in VASP 6.6.1, as the difference of total energies with and without a core hole, corrected on a surface for the hole's periodic images. Each functional takes the same structure, which r²SCAN+rVV10 in our DFT code relaxed, mostly from a learned potential's proposal. Each element's binding energies are tied to one measured line, so the functionals' agreement on their size shows little, and it's their changes between members that test them. The runs have a frozen core, and on our test molecules r²SCAN's 2p shifts of Al, Si, P and S were on average 6 to 7% larger than all-electron PySCF's, by up to 0.6 eV, and some metals' were off by as large a share or more. A small shift whose initial- and final-state parts nearly cancel can be off by a larger one. A member with unlike atoms of an element gives the sort that its note names. Unless the quantity names an element, that atom can be of another element from one member to the next, as the one that binds comes first. Outside metals each face has its own zero, its vacuum level, so a change of binding energy between faces includes that of their potentials, and spectra wouldn't show it as it stands. Members can differ in their site and coverage, and their own records have the known errors."], "members": [{"member": "NH₃", "note": "4f7/2 of Hf in C4H14HfN3, bonded to 3 N, and to 2 N of the surface; its sort is unchecked against measurements", "r²SCAN": 19.08, "HSE06": 19.05, "PBEsol": 18.76}, {"member": "N₂H₄", "note": "4f7/2 of Hf in C4H15HfN4, bonded to 3 N, and to 2 N of the surface; its sort is unchecked against measurements", "r²SCAN": 19.08, "HSE06": 19.04, "PBEsol": 18.76}], "agreement": {"margin": 0.1, "all methods": {"on_each_member's_sign": {"agree": 2, "disagree": 0}, "on_each_pair's_order": {"agree": 0, "disagree": 0, "too_close_to_tell": 1}}, "HSE06 against r²SCAN": {"on_each_member's_sign": {"agree": 2, "disagree": 0}, "on_each_pair's_order": {"agree": 0, "disagree": 0, "too_close_to_tell": 1}, "mean_difference": -0.035, "mean_absolute_difference_as_percent_of_the_mean_size": 0.2, "mean_absolute_difference_in_changes_between_members_as_percent_of_their_mean_size": null}, "PBEsol against r²SCAN": {"on_each_member's_sign": {"agree": 2, "disagree": 0}, "on_each_pair's_order": {"agree": 0, "disagree": 0, "too_close_to_tell": 1}, "mean_difference": -0.32, "mean_absolute_difference_as_percent_of_the_mean_size": 1.7, "mean_absolute_difference_in_changes_between_members_as_percent_of_their_mean_size": null}}}, {"quantity": "N 1s binding energy from the clean face's vacuum level, in eV", "methods_and_checks": ["Plane-wave PAW DFT in VASP 6.6.1, as the difference of total energies with and without a core hole, corrected on a surface for the hole's periodic images. Each functional takes the same structure, which r²SCAN+rVV10 in our DFT code relaxed, mostly from a learned potential's proposal. Each element's binding energies are tied to one measured line, so the functionals' agreement on their size shows little, and it's their changes between members that test them. The runs have a frozen core, and on our test molecules r²SCAN's 2p shifts of Al, Si, P and S were on average 6 to 7% larger than all-electron PySCF's, by up to 0.6 eV, and some metals' were off by as large a share or more. A small shift whose initial- and final-state parts nearly cancel can be off by a larger one. A member with unlike atoms of an element gives the sort that its note names. Unless the quantity names an element, that atom can be of another element from one member to the next, as the one that binds comes first. Outside metals each face has its own zero, its vacuum level, so a change of binding energy between faces includes that of their potentials, and spectra wouldn't show it as it stands. Members can differ in their site and coverage, and their own records have the known errors."], "members": [{"member": "NH₃", "note": "1s of N in C4H14HfN3, bonded to 2 H and Hf; its sort is unchecked against measurements", "r²SCAN": 401.17, "HSE06": 401.18, "PBEsol": 401.24}, {"member": "N₂H₄", "note": "1s of N in C4H15HfN4, bonded to 2 H and N; its sort is unchecked against measurements", "r²SCAN": 403.78, "HSE06": 403.81, "PBEsol": 403.8}], "agreement": {"margin": 0.1, "all methods": {"on_each_member's_sign": {"agree": 2, "disagree": 0}, "on_each_pair's_order": {"agree": 1, "disagree": 0}}, "HSE06 against r²SCAN": {"on_each_member's_sign": {"agree": 2, "disagree": 0}, "on_each_pair's_order": {"agree": 1, "disagree": 0}, "mean_difference": 0.02, "mean_absolute_difference_as_percent_of_the_mean_size": 0.0, "mean_absolute_difference_in_changes_between_members_as_percent_of_their_mean_size": 0.8}, "PBEsol against r²SCAN": {"on_each_member's_sign": {"agree": 2, "disagree": 0}, "on_each_pair's_order": {"agree": 1, "disagree": 0}, "mean_difference": 0.045, "mean_absolute_difference_as_percent_of_the_mean_size": 0.0, "mean_absolute_difference_in_changes_between_members_as_percent_of_their_mean_size": 1.9}}}, {"quantity": "C 1s binding energy from the clean face's vacuum level, in eV", "methods_and_checks": ["Plane-wave PAW DFT in VASP 6.6.1, as the difference of total energies with and without a core hole, corrected on a surface for the hole's periodic images. Each functional takes the same structure, which r²SCAN+rVV10 in our DFT code relaxed, mostly from a learned potential's proposal. Each element's binding energies are tied to one measured line, so the functionals' agreement on their size shows little, and it's their changes between members that test them. The runs have a frozen core, and on our test molecules r²SCAN's 2p shifts of Al, Si, P and S were on average 6 to 7% larger than all-electron PySCF's, by up to 0.6 eV, and some metals' were off by as large a share or more. A small shift whose initial- and final-state parts nearly cancel can be off by a larger one. A member with unlike atoms of an element gives the sort that its note names. Unless the quantity names an element, that atom can be of another element from one member to the next, as the one that binds comes first. Outside metals each face has its own zero, its vacuum level, so a change of binding energy between faces includes that of their potentials, and spectra wouldn't show it as it stands. Members can differ in their site and coverage, and their own records have the known errors."], "members": [{"member": "NH₃", "note": "1s of C in C4H14HfN3, bonded to 3 H and N; its sort is unchecked against measurements", "r²SCAN": 289.19, "HSE06": 289.19, "PBEsol": 289.2}, {"member": "N₂H₄", "note": "1s of C in C4H15HfN4, bonded to 3 H and N; its sort is unchecked against measurements", "r²SCAN": 289.23, "HSE06": 289.23, "PBEsol": 289.22}], "agreement": {"margin": 0.1, "all methods": {"on_each_member's_sign": {"agree": 2, "disagree": 0}, "on_each_pair's_order": {"agree": 0, "disagree": 0, "too_close_to_tell": 1}}, "HSE06 against r²SCAN": {"on_each_member's_sign": {"agree": 2, "disagree": 0}, "on_each_pair's_order": {"agree": 0, "disagree": 0, "too_close_to_tell": 1}, "mean_difference": 0.0, "mean_absolute_difference_as_percent_of_the_mean_size": 0.0, "mean_absolute_difference_in_changes_between_members_as_percent_of_their_mean_size": null}, "PBEsol against r²SCAN": {"on_each_member's_sign": {"agree": 2, "disagree": 0}, "on_each_pair's_order": {"agree": 0, "disagree": 0, "too_close_to_tell": 1}, "mean_difference": 0.0, "mean_absolute_difference_as_percent_of_the_mean_size": 0.0, "mean_absolute_difference_in_changes_between_members_as_percent_of_their_mean_size": null}}}, {"quantity": "shift from the substrate's own line, of a surface atom that the species has changed, in eV", "methods_and_checks": ["Plane-wave PAW DFT in VASP 6.6.1, as the difference of total energies with and without a core hole, corrected on a surface for the hole's periodic images. Each functional takes the same structure, which r²SCAN+rVV10 in our DFT code relaxed, mostly from a learned potential's proposal. Each element's binding energies are tied to one measured line, so the functionals' agreement on their size shows little, and it's their changes between members that test them. The runs have a frozen core, and on our test molecules r²SCAN's 2p shifts of Al, Si, P and S were on average 6 to 7% larger than all-electron PySCF's, by up to 0.6 eV, and some metals' were off by as large a share or more. A small shift whose initial- and final-state parts nearly cancel can be off by a larger one. A member with unlike atoms of an element gives the sort that its note names. Unless the quantity names an element, that atom can be of another element from one member to the next, as the one that binds comes first. Outside metals each face has its own zero, its vacuum level, so a change of binding energy between faces includes that of their potentials, and spectra wouldn't show it as it stands. Members can differ in their site and coverage, and their own records have the known errors."], "members": [{"member": "NH₃", "note": "1s of surface N bonded to H and Si, and to Hf of the species; its sort is unchecked against measurements", "r²SCAN": -0.17, "HSE06": -0.15, "PBEsol": -0.16}, {"member": "N₂H₄", "note": "1s of surface N bonded to H and Si, and to Hf of the species; its sort is unchecked against measurements", "r²SCAN": -0.12, "HSE06": -0.1, "PBEsol": -0.11}], "agreement": {"margin": 0.1, "all methods": {"on_each_member's_sign": {"agree": 1, "disagree": 0, "too_close_to_tell": 1}, "on_each_pair's_order": {"agree": 0, "disagree": 0, "too_close_to_tell": 1}}, "HSE06 against r²SCAN": {"on_each_member's_sign": {"agree": 1, "disagree": 0, "too_close_to_tell": 1}, "on_each_pair's_order": {"agree": 0, "disagree": 0, "too_close_to_tell": 1}, "mean_difference": 0.02, "mean_absolute_difference_as_percent_of_the_mean_size": 13.8, "mean_absolute_difference_in_changes_between_members_as_percent_of_their_mean_size": null}, "PBEsol against r²SCAN": {"on_each_member's_sign": {"agree": 2, "disagree": 0}, "on_each_pair's_order": {"agree": 0, "disagree": 0, "too_close_to_tell": 1}, "mean_difference": 0.01, "mean_absolute_difference_as_percent_of_the_mean_size": 6.9, "mean_absolute_difference_in_changes_between_members_as_percent_of_their_mean_size": null}}}]}